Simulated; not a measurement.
{"formula": "Sr4RhSn", "space_group": "C2/c", "property": "plasma frequency and Fermi velocity", "method": {"name": "r²SCAN", "program": "The DFT code and BoltzTraP2 26.3.1", "known_error": "In our tests on 28 metals, its plasma frequencies missed the measured ones by 13% in the median and were mostly too high, most of all in the magnets Fe and FeSn, at 1.7 and 2.6 times the measured."}, "notes": ["BoltzTraP2 interpolated the bands from 543 irreducible k-points. The sums over the Fermi surface are at 300 K, without spin–orbit coupling. The plasma frequency is Drude's, unscreened. All electrons are taken to have one mean free path λ, which isn't calculated. Correlations that make electrons heavier are left out.", "These are the figures of the magnetic order that is given, and can change much with that order."], "caution": "The crystal's structure or ground state is in some doubt; see the notes after the results.", "structure": {"cell": {"a": 9.891, "b": 14.68, "c": 6.846, "beta": 119.45}, "sites": [["Sr", "8f", 0.1165, 0.1697, 0.0791], ["Sr", "8f", 0.2138, 0.4384, 0.3027], ["Rh", "4e", 0, 0.001, 0.25], ["Sn", "4e", 0, 0.6348, 0.25]], "relaxed_in": "r²SCAN", "starting_structure": "a calculated one from the Alexandria database"}, "values": {"plasma_frequency_eV": 1.44, "rms_fermi_velocity_1e5_m_per_s": 3.05, "resistivity_times_mean_free_path_1e-16_ohm_m2": 82.7, "lowest_plasma_frequency_eV": 0.85, "highest_plasma_frequency_eV": 1.94, "resistivity_times_mean_free_path_along_best_axis_1e-16_ohm_m2": 55.4, "resistivity_times_mean_free_path_along_worst_axis_1e-16_ohm_m2": 164}, "ground_state": {"method": "r²SCAN", "program": "dft", "energy_above_hull_meV_per_atom": 50, "magnetic_order": "antiferromagnetic", "kind_of_order_is_decided_in_this_method": false}, "notes_on_the_results": {"notes": ["The plasma frequency is 1.94 eV at 4° from c, 1.31 at 4° from the normal to the bc plane and 0.85 along b, with a root mean square of 1.44. On their own k-mesh, these sums have 0.31 states per eV and atom at the Fermi level.", "The resistivity times λ is 55.4 × 10⁻¹⁶ Ω m² at 9° from c, 82.5 at 9° from the normal to the bc plane and 164 along b, with a harmonic mean of 82.7.", "The remaining notes are on the crystal's structure and ground state.", "Each spin is spread over several atoms or lies between them. The spin density's absolute value adds up to 0.80 μB per formula unit, and the moments within atomic spheres, without their signs, to 0.11. The state that counts as parallel spins has a net moment of 0.55 μB per formula unit. DFT often gives a metal weak moments that the real one lacks, so this one's may not be real.", "A further run with spin–orbit coupling ended with markedly other moments than the ground state's, which may or may not be the coupling's doing.", "In a separate calculation, with parallel spins, its atoms moved to a distorted structure that may lie as low as this state or lower, so the crystal may distort."]}, "run_times": {"this_property": ["r²SCAN single point with band energies, 8 runs (24 atoms, 120 k-points, spin-polarised): from 99 s (bands at 84 k-points) to 13 min (bands at 320 k-points) on 16 vCPUs (Intel Xeon), summing to 38 min.", "BoltzTraP2, band interpolation and Boltzmann transport, 4 runs (24 atoms, 20 bands): from 3 s (33 irreducible k-points) to 6 s (543 irreducible k-points) on 4 vCPUs (AMD EPYC), summing to 18 s.", "Together these used 10 vCPU-hours."]}}